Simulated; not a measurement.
{"formula": "Ba2ScNbS6", "space_group": "R-3m", "property": "effective masses", "method": {"name": "r²SCAN without spin–orbit coupling or phonons, as the bare bands' conductivity masses, averaged over each edge's carriers at 300 K", "program": "The DFT code and BoltzTraP2 26.3.1"}, "notes": ["A carrier's mass is the harmonic mean over directions.", "The distance to the next band is the least at one k-point, among the states within 0.1 eV of the edge.", "A density-of-states mass gives the effective density of states at 300 K, and can lie under the conductivity mass where a band isn't parabolic."], "caution": "Some of these results are doubtful; see the notes after them.", "values": {"electron_mass_mₑ": 0.3, "electron_masses_by_direction_mₑ": {"in the ab plane": 0.31, "along c": 0.27}, "electron_density_of_states_mass_mₑ": 0.26, "effective_density_of_conduction_states_at_300_K_per_cm3": 3.4e+18, "conduction_bottom_at": "Γ", "distance_to_the_next_conduction_band_eV": 0.52, "hole_mass_mₑ": 0.78, "hole_masses_by_direction_mₑ": {"in the ab plane": 0.62, "along c": 1.5}, "hole_density_of_states_mass_mₑ": 0.79, "effective_density_of_valence_states_at_300_K_per_cm3": 1.8e+19, "valence_top_at": "Γ", "distance_to_the_next_valence_band_eV": 0.07}, "structure": {"cell": {"a": 6.945, "c": 35.301}, "sites": [["Ba", "6c", 0, 0, 0.1274], ["Ba", "6c", 0, 0, 0.2919], ["Sc", "6c", 0, 0, 0.4129], ["Nb", "3a", 0, 0, 0], ["Nb", "3b", 0, 0, 0.5], ["S", "18h", 0.1633, 0.8367, 0.04], ["S", "18h", 0.1656, 0.8344, 0.4588]], "relaxed_in": "r²SCAN", "starting_structure": "a calculated one from the Alexandria database"}, "ground_state": {"method": "r²SCAN", "program": "dft", "energy_above_hull_meV_per_atom": 45, "magnetic_order": "none"}, "notes_on_the_results": {"notes": ["The gap of these bands, 0.19 eV, is well under HSE06's with spin–orbit coupling, 0.61, so a light band's mass is probably too light.", "The remaining notes are on the crystal's structure and ground state.", "In r²SCAN, a gap as narrow as this crystal's is often half the real one, or less."], "on_the_method": {"known_error": "These bands' gap is far from HSE06's, which our tests don't cover, and a light band's mass can then be off by a factor of two or more."}}, "run_times": {"this_property": ["r²SCAN single point with band energies, 6 runs (20 atoms, 49 k-points): from 9 s (bands at 16 k-points) to 30 s (bands at 320 k-points) on 16 vCPUs (AMD EPYC), summing to 1.9 min.", "BoltzTraP2, band interpolation and Boltzmann transport (20 atoms, 7 bands, 239 irreducible k-points): 8 s on 4 vCPUs (AMD EPYC).", "Together these used 31 vCPU-minutes."]}}